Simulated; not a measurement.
{"formula": "Ca12Al14O33", "space_group": "I-4", "property": "the electronic and static permittivities, Born charges and optical vibrations at Γ", "method": {"name": "the dielectric response, starting from the crystal as relaxed in PBE+D3", "program": "our DFT code", "run_in": "PBE+D3", "as_run": ["Our DFT code calculated the response to a field and the vibrations at Γ by perturbation theory in PBE+D3, for the relaxed crystal."], "by_quantity": ["birefringence: PBE+D3, of the electrons alone, at long wavelengths; in size", "refractive index: PBE+D3, of the electrons alone, at long wavelengths"], "in_general": "Perturbation theory gives the electronic permittivity and, except in most magnets, the Born charges. Where it can't take the ground state's functional, another stands in. Harmonic vibrations give the ions' part. Against measurements, r²SCAN's electronic permittivity was typically 5% off (HSE06's 2%), at worst 31% high or 66% low, and the top frequency 3%. Across 120 crystals, r²SCAN's static permittivity was typically 4% off below 20, and 21% above. Our DFT code gives the electrons' response and force constants. A repeat uses VASP. Our own scripts take slopes where runs give only forces or Berry phases, impose symmetry and sum rules, find the modes, and apply Gonze and Lee's formulas.", "caveats": ["The real crystal has an extra oxide ion in a sixth of its cages, at random. This is an ordered model of it."]}, "notes": ["Our DFT code calculated the response to a field and the vibrations at Γ by perturbation theory in PBE+D3, for the relaxed crystal."], "caution": "Some of these results are doubtful; see the notes after them.", "values": {"electronic_permittivity": 2.84, "static_permittivity": null, "refractive_index": 1.684, "birefringence": 0.006, "lowest_optical_vibration_at_Γ_in_cm⁻¹": 30, "highest_vibration_at_Γ_without_the_longitudinal_shift_in_cm⁻¹": 909, "highest_vibration_at_Γ_with_the_longitudinal_shift_in_cm⁻¹": 910}, "structure": {"cell": {"a": 12.027, "c": 11.93}, "sites": [["Ca", "4e", 0, 0, 0.3223], ["Ca", "4f", 0, 0.5, 0.5151], ["Ca", "8g", 0.1106, 0.2471, 0.1226], ["Ca", "8g", 0.1359, 0.754, 0.6234], ["Al", "2a", 0, 0, 0], ["Al", "2c", 0, 0.5, 0.25], ["Al", "8g", 0.0165, 0.7691, 0.8568], ["Al", "8g", 0.0181, 0.7305, 0.3925], ["Al", "8g", 0.1259, 0.2503, 0.6259], ["O", "2b", 0, 0, 0.5], ["O", "8g", 0.0356, 0.1903, 0.7235], ["O", "8g", 0.0372, 0.309, 0.5253], ["O", "8g", 0.0591, 0.597, 0.3411], ["O", "8g", 0.061, 0.8928, 0.9216], ["O", "8g", 0.0677, 0.3185, 0.9366], ["O", "8g", 0.0695, 0.1938, 0.3065], ["O", "8g", 0.1471, 0.7108, 0.8145], ["O", "8g", 0.1539, 0.7793, 0.4284]], "relaxed_in": "PBE+D3", "starting_structure": "a calculated one from the Alexandria database"}, "notes_on_the_results": {"notes": ["Electronic permittivity ε∞, with the ions held: 2.83 in the plane of a and b and 2.85 along c, with a mean of 2.84. Well below the gap and above the vibrations, the mean gives a refractive index of 1.684, and the birefringence is 0.006, with the higher index for a field along c.", "Born charges in e, as means over directions, with their range over an element's sites: Ca +2.17 to +2.29, Al +2.42 to +2.55, O −2.15 to −1.82.", "The static permittivity is too unsure to count as a result. A polar vibration, at 30 cm⁻¹, is too near zero to tell whether the crystal would distort, since for such a vibration a real frequency under 30 cm⁻¹ can't be told from an imaginary one. As calculated, the static permittivity would be 26.3 in the plane of a and b and 7.26 along c, with a mean of 19.9. The polar vibrations' mean frequency, weighted by what each adds and taken over inverse squares, is only roughly 35 cm⁻¹.", "Optical vibrations at Γ, without the longitudinal shift, run from 30 to 909 cm⁻¹, and number 174. The lowest one's kinetic energy is 75% O and 19% Ca, and the highest one's 74% O and 26% Al. With the field that a long polar wave brings, the highest frequency in any direction is 910 cm⁻¹."], "on_the_method": {"caveats": ["The static permittivity is too unsure to count as a result. A polar vibration, at 30 cm⁻¹, is too near zero to tell whether the crystal would distort, since for such a vibration a real frequency under 30 cm⁻¹ can't be told from an imaginary one."]}}, "run_times": {"this_calculation": ["Our DFT code, PBE+D3 DFPT Γ-point phonons, permittivity and Born charges with their ground state (59 atoms, 3×3×3 k-mesh, 4×4×4 k-mesh for the field's response in a reduced basis): 63 min on 16 vCPUs (AMD EPYC)."]}}